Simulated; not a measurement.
{"formula": "BaAuInSn2", "space_group": "I4mm", "property": "relaxed structure and formation energy", "method": {"name": "r²SCAN", "program": "dft", "known_error": "On alloys and other crystals with few anions or none in our tests, it missed measured formation enthalpies by 0.05 eV per atom and volumes by 1.5% on average. Its competing phases and elements may have used any of our builds. Put on one zero, their energies agreed within 0.13 meV per atom in nine of ten, but about one magnetic run in fifty ended in another state."}, "notes": ["A learned potential took the relaxation's first steps, and DFT finished it. No distortion of lower symmetry was looked for, except any that an order of spins or orbitals brings, so the crystal may be unstable against one.", "The values with spin–orbit coupling rest on a further run, with no atom moved. All the others leave it out.", "The hull is built from a list of measured and predicted phases of these elements, in the same method. Most of those were relaxed by a learned potential and then loosely by DFT, which in a few left the potential's cell as it was.", "In our tests the cohesive energies of 22 transition metals missed by 0.4 eV per atom on average, and a compound carries its elements' errors in proportion.", "The states at the Fermi level are averaged over about 0.1 eV.", "The formation energy is relative to bcc Ba, fcc Au, tetragonal In and grey Sn.", "r²SCAN puts grey tin, the reference for Sn, about 0.1 eV per atom too far below white tin, the metal (against the real difference in Mehl et al., arXiv:2010.07168). So a metal's formation energy can be about 0.1 eV too high for each Sn atom, as our fit to measured intermetallics also finds, with a wide scatter. That changes its energy above the hull only where elemental Sn is a competing phase."], "values": {"formation_energy_eV_per_atom": -0.585, "energy_above_hull_meV_per_atom": 9, "cohesive_energy_eV_per_atom": 3.46, "band_gap_eV": 0.0, "states_at_fermi_level_per_eV_per_atom": 0.35, "unenhanced_sommerfeld_coefficient_mJ_per_K2_per_mol_of_atoms": 0.81, "density_g_per_cm3": 8.04, "volume_Å3_per_atom": 28.35, "magnetic_order": "none", "formation_energy_with_spin_orbit_eV_per_atom": -0.592, "band_gap_with_spin_orbit_eV": 0.0, "states_at_fermi_level_with_spin_orbit_per_eV_per_atom": 0.32, "dimensions_of_bonding": 3, "is_polar": true, "nearest_neighbours_Å": {"Au–In": 2.71, "Au–Sn": 2.81, "Ba–In": 3.71}, "neighbours": {"Ba": "4 In at 3.71 Å, 8 Sn (4 at 3.77 and 4 at 3.84 Å) and 4 Au at 3.81 Å", "Au": "1 In at 2.71 Å, 4 Sn at 2.81 Å and 4 Ba at 3.81 Å", "In": "1 Au at 2.71 Å, 4 Sn at 3.02 Å and 4 Ba at 3.71 Å", "Sn": "2 Au at 2.81 Å, 2 In at 3.02 Å, 4 Sn at 3.51 Å and 4 Ba (2 at 3.77 and 2 at 3.84 Å) [distorted cuboctahedron]"}, "lowest_mixture_of_other_formulas": [{"formula": "BaAuSn3", "space_group": "I4mm", "share_of_atoms": 0.5, "formation_energy_eV_per_atom": -0.558, "structure_is_from": "the Materials Project"}, {"formula": "BaAuIn2Sn", "space_group": "I4mm", "share_of_atoms": 0.5, "formation_energy_eV_per_atom": -0.629, "structure_is_from": "OQMD"}], "energy_above_that_mixture_meV_per_atom": 9}, "structure": {"cell": {"a": 4.958, "c": 11.533}, "sites": [["Ba", "2a", 0, 0, 0], ["Au", "2a", 0, 0, 0.3697], ["In", "2a", 0, 0, 0.6045], ["Sn", "4b", 0, 0.5, 0.2542]], "relaxed_in": "r²SCAN", "before_relaxation": {"source": "a calculated one from the Open Quantum Materials Database", "space_group": "I4mm", "cell": {"a": 5.028, "c": 11.487}, "sites": [["Ba", "2a", 0, 0, 0], ["Au", "2a", 0, 0, 0.365], ["In", "2a", 0, 0, 0.6018], ["Sn", "4b", 0, 0.5, 0.2518]]}}, "notes_on_the_results": {"notes": ["Another structure of this formula, one from Alexandria in space group Imm2, lies 6 meV per atom below the crystal. That structure has a formation energy of −0.591 eV per atom and 28.4 Å³ per atom, and is listed with 5 atoms in its primitive cell. On its own mesh of k-points, that structure's gap is zero in r²SCAN.", "No moments survive from a start with parallel spins."]}, "run_times": {"relaxation_and_ground_state": ["The learned potential PET-MAD, first guess at the structure, which DFT may not use (5 atoms): 15 s on 4 vCPUs (AMD EPYC).", "r²SCAN single point, 4 runs (5 atoms): from 9 s (243 k-points, light settings) to 16 s (600 k-points) on 4 vCPUs (AMD EPYC), summing to 49 s.", "r²SCAN relaxation, 2 runs (5 atoms): 22 s (256 k-points, 6 steps) and 26 s (600 k-points, 4 steps) on 4 vCPUs (AMD EPYC).", "r²SCAN single point with band energies (5 atoms, 400 k-points, bands at 153 k-points): 32 s on 4 vCPUs (AMD EPYC).", "r²SCAN single point with density of states (5 atoms, 147 k-points, 1,176-point k-mesh for the density of states): 22 s on 4 vCPUs (AMD EPYC).", "r²SCAN+SOC single point with density of states (5 atoms, 147 k-points, 1,176-point k-mesh for the density of states): 16 s on 16 vCPUs (AMD EPYC).", "Together these used 15 vCPU-minutes."]}}